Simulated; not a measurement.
{"formula": "C8H4BrN2OTl", "space_group": "P2_1/c", "property": "refractive index and optical absorption", "method": {"name": "r²SCAN+rVV10 by independent particles, moved to HSE06's gap, without excitons, local fields, phonons or spin–orbit coupling", "program": "dft", "known_error": "In our tests on 54 crystals with direct gaps over 1.2 eV, it missed the refractive index measured below the gap by 3% on average, while Abbe numbers were about a quarter too high, and absorption near the edge was often only half the measured."}, "notes": ["Local fields would lower the index and the absorption most for light polarised perpendicular to its chains. If p, d or f levels of Tl form a band edge, spin–orbit coupling mixes them, which can brighten a weak or forbidden transition, though not one that parity forbids, and can shrink the spread between polarisations.", "The onsets share the error of HSE06's gap. In our tests on 150 semiconductors to which it gave 1 to 4 eV, HSE06 missed the measured gap by 0.3 eV on average, and was up to about 1 eV too narrow in ionic ones.", "In our tests on five halides of Tl or Pb, HSE06's gap with the coupling was 0.4 to 1.0 eV narrower than the measured one.", "Coordinates of k are in the reciprocal axes of the conventional cell.", "The remaining notes are on the crystal's structure and ground state.", "The gap in r²SCAN+rVV10 is typically 20 to 30% too narrow, by our tests."], "structure": {"cell": {"a": 13.035, "b": 3.978, "c": 20.988, "beta": 126.64}, "sites": [["Tl", "4e", 0.1558, 0.2038, 0.1061], ["C", "4e", 0.149, 0.0195, 0.8176], ["C", "4e", 0.1638, 0.1951, 0.4286], ["C", "4e", 0.2052, 0.5941, 0.2826], ["C", "4e", 0.2208, 0.1942, 0.8898], ["C", "4e", 0.2326, 0.5231, 0.9957], ["C", "4e", 0.3345, 0.967, 0.8203], ["C", "4e", 0.3504, 0.2529, 0.9259], ["C", "4e", 0.4079, 0.1402, 0.8916], ["O", "4e", 0.0133, 0.2167, 0.4488], ["N", "4e", 0.0532, 0.1878, 0.9067], ["N", "4e", 0.2823, 0.7003, 0.0504], ["H", "4e", 0.0488, 0.531, 0.2895], ["H", "4e", 0.1484, 0.7334, 0.2273], ["H", "4e", 0.4074, 0.1154, 0.4823], ["H", "4e", 0.5083, 0.1846, 0.9196], ["Br", "4e", 0.4147, 0.6962, 0.2749]], "relaxed_in": "r²SCAN+rVV10", "starting_structure": "a measured one from the Crystallography Open Database"}, "values": {"refractive_index_at_long_wavelengths": 1.98, "electronic_permittivity": 3.92, "refractive_index_at_589_nm": 2.09, "refractive_index_at_589_nm_by_polarisation": {"along b": 1.84, "at 49° from c": 1.97, "at 12° from a": 2.41}, "birefringence_at_long_wavelengths": 0.425, "birefringence_at_589_nm": 0.566, "abbe_number": 10, "onset_of_direct_absorption_at_1_per_μm_eV": 3.12, "onset_above_band_gap_eV": 0.1, "onset_of_direct_absorption_at_10_per_μm_eV": 3.32, "direct_absorption_at_589_nm_per_μm": 0, "efficiency_of_an_ideal_solar_cell_0.5_μm_thick_by_direct_absorption_percent": 3.1}, "ground_state": {"method": "r²SCAN+rVV10", "program": "dft", "energy_above_hull_meV_per_atom": 451, "magnetic_order": "none"}, "notes_on_the_results": {"notes": ["Every transition is moved up by 0.85 eV, which makes the least direct gap 3.12 eV, as in HSE06. The band gap in HSE06 is 3.02 eV, and without phonons nothing is absorbed between the two.", "The transition across r²SCAN+rVV10's least direct gap, at a point near k = (0.11, 0, −0.44), is weak: its Kane energy 2|p|²/m is 0.27 eV, as a mean over polarisations. Several states lie at each end, and the Kane energy is summed over those at one end. The first transition at that point whose mean Kane energy is 1 eV or more lies 1.62 eV higher.", "Some polarisation reaches 1 per μm at 3.12 eV, and at 3.49 eV all of them do, a spread of 0.36 eV. The first polarisation lies at 14° from a and the last nearly perpendicular to the ab plane, 83° apart.", "Up to 10 eV, the mean ε₂, smoothed by 0.1 eV, has peaks of 3.7 at 3.7 eV, 3.7 at 4.9 eV, 4.1 at 6.2 eV and 3.1 at 9.1 eV.", "Sunlight (AM1.5G) offers 1.7 mA/cm² above the band gap of 3.02 eV, of which a film 500 nm thick on a mirror, with no reflection at its front, absorbs 1.3 by direct transitions. With only the radiative loss of a perfect absorber with that gap, a film's efficiency would be 3.1%."]}, "run_times": {"this_property": ["HSE06 single point with band energies (68 atoms, 10 k-points, bands at 8 k-points): 40 s on 32 vCPUs (AMD EPYC).", "r²SCAN+rVV10 single point with independent-particle optics (68 atoms, 24 k-points, 335 bands, k·p interpolation between the k-points): 70 s on 16 vCPUs (AMD EPYC).", "r²SCAN+rVV10 single point with independent-particle optics (68 atoms, 24 k-points, 1 k-point for the optics, 94 empty bands): 68 s on 16 vCPUs (Intel Xeon).", "Together these used 58 vCPU-minutes."]}}